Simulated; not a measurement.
{"formula": "N", "space_group": "P4_2/mnm", "property": "orbital make-up of the electronic states", "method": {"name": "r²SCAN+rVV10, with Löwdin's projections of the states", "program": "our DFT code", "known_error": "In our tests on 61 crystals, our DFT code and VASP agreed within 0.05 eV on a centre and 1 point on a share nine times in ten, but another choice of orbitals often changes a share by 10 to 60% of itself, and typically moves a centre by 0.1 eV, or by 0.3 for an early metal's d and 0.7 for a metal's p."}, "notes": ["Our DFT code projects the states on free atoms' orbitals, made orthogonal by Löwdin's method, and our own script averages over energy, so counts and shares are approximate.", "A shell's centre is the mean energy of the middle 80% of its filled states, over all its element's atoms, and its marks are the means around their 10% and 90% points. Its count includes its share of the bonds, so a formally empty shell has one too.", "What a shell has below the lowest energy that is counted, as in the 2s bands of N, O and F, is left out, so its count can be short.", "Energies are from the valence-band top, and states are counted down to −12 eV. A shell may have gaps between its marks, so its centre is a mean and needn't be a level. Weight in a distant band can pull a mark far out, and the centre too.", "The shares of the highest filled and the lowest empty state are means over any states that are degenerate with them. Those within 0.3 eV can differ, since a flatter band nearby can outweigh that state.", "The rest of the states lies in shells that aren't named, such as most elements' outer s, or in no orbital, as between the atoms.", "The remaining notes are on the crystal's structure and ground state.", "In a crystal of molecules, the gap in r²SCAN+rVV10 was typically 35 to 45% narrower than by G₀W₀ in our tests."], "structure": {"cell": {"a": 3.963, "c": 5.13}, "sites": [["N", "4f", 0.0975, 0.0975, 0]], "relaxed_in": "r²SCAN+rVV10", "starting_structure": "a calculated one from the Materials Project"}, "values": {"filled_shells": {"N 2p": {"electrons_per_atom": 3.0, "centre_eV": -1.55, "lower_mark_eV": -3.4, "upper_mark_eV": -0.2}}, "shares_within_0.3_eV_of_the_valence_band_top_percent": {"N 2p": 66, "the rest": 34}, "shares_within_0.3_eV_of_the_conduction_band_bottom_percent": {"N 2p": 96, "the rest": 4}, "shares_of_the_highest_filled_state_percent": {"N 2p": 66, "the rest": 34}, "shares_of_the_lowest_empty_state_percent": {"N 2p": 96, "the rest": 4}}, "ground_state": {"method": "r²SCAN+rVV10", "program": "our DFT code", "energy_above_hull_meV_per_atom": 0, "magnetic_order": "none"}, "run_times": {"this_property": ["Our DFT code, r²SCAN+rVV10 single point with density of states (4 atoms, 245 k-points, 2,156-point k-mesh for the density of states): 5 s on 4 vCPUs (AMD EPYC)."]}}